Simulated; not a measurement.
{"formula": "Ca2LaGa3", "space_group": "Cmmm", "property": "relaxed structure and formation energy", "method": {"name": "r²SCAN", "program": "dft", "known_error": "On alloys and other crystals with few anions or none in our tests, it missed measured formation enthalpies by 0.05 eV per atom and volumes by 1.5% on average. Its competing phases and elements may have used any of our builds. Put on one zero, their energies agreed within 0.13 meV per atom in nine of ten, but about one magnetic run in fifty ended in another state."}, "notes": ["A learned potential took the relaxation's first steps, and DFT finished it. No distortion of lower symmetry was looked for, except any that an order of spins or orbitals brings, so the crystal may be unstable against one.", "The hull is built from a list of measured and predicted phases of these elements, in the same method. Most of those were relaxed by a learned potential and then loosely by DFT, which in a few left the potential's cell as it was.", "The states at the Fermi level are averaged over about 0.1 eV.", "A label such as Ca1 counts that element's sites, in the structure's order.", "The formation energy is relative to fcc Ca, double hcp La and α-Ga.", "Our list of phases has no other structure of this formula, so none was compared."], "structure": {"cell": {"a": 5.216, "b": 15.7, "c": 7.393}, "sites": [["Ca", "2a", 0, 0, 0], ["Ca", "2d", 0, 0, 0.5], ["Ca", "4i", 0, 0.3312, 0], ["La", "4j", 0, 0.3402, 0.5], ["Ga", "4l", 0, 0.5, 0.2317], ["Ga", "8n", 0, 0.1667, 0.24]], "relaxed_in": "r²SCAN", "before_relaxation": {"source": "a calculated one from the Alexandria database", "space_group": "Cmmm", "cell": {"a": 5.241, "b": 15.794, "c": 7.398}, "sites": [["Ca", "2a", 0, 0, 0], ["Ca", "2d", 0, 0, 0.5], ["Ca", "4i", 0, 0.331, 0], ["La", "4j", 0, 0.3409, 0.5], ["Ga", "4l", 0, 0.5, 0.2317], ["Ga", "8n", 0, 0.1672, 0.2438]]}}, "values": {"formation_energy_eV_per_atom": -0.531, "energy_above_hull_meV_per_atom": 81, "cohesive_energy_eV_per_atom": 3.3, "band_gap_eV": 0.0, "states_at_fermi_level_per_eV_per_atom": 0.42, "unenhanced_sommerfeld_coefficient_mJ_per_K2_per_mol_of_atoms": 0.98, "density_g_per_cm3": 4.7, "volume_Å3_per_atom": 25.23, "magnetic_order": "none", "dimensions_of_bonding": 3, "is_polar": false, "nearest_neighbours_Å": {"Ca–Ga": 3.12, "La–Ga": 3.2}, "neighbours": {"Ca1": "8 Ga (4 at 3.12 and 4 at 3.16 Å) and 6 Ca (2 at 3.70 and 4 at 3.72 Å)", "Ca2": "8 Ga (4 at 3.25 and 4 at 3.28 Å), 4 La at 3.62 Å and 2 Ca at 3.70 Å", "Ca3": "8 Ga (2 at 3.13, 4 at 3.15 and 2 at 3.16 Å), 4 Ca (2 at 3.65 and 2 at 3.72 Å) and 2 La at 3.70 Å", "La": "8 Ga (2 at 3.20, 4 at 3.24 and 2 at 3.33 Å), 4 Ca (2 at 3.62 and 2 at 3.70 Å) and 2 La at 3.85 Å", "Ga1": "6 Ca (2 at 3.12, 2 at 3.16 and 2 at 3.28 Å) and 2 La at 3.20 Å", "Ga2": "5 Ca at 3.13 to 3.25 Å and 3 La (2 at 3.24 and 1 at 3.33 Å)"}, "shortest_distances_of_other_pairs_Å": {"Ga–Ga": 3.43}, "lowest_mixture_of_other_formulas": [{"formula": "LaGa2", "space_group": "P6/mmm", "share_of_atoms": 0.5, "formation_energy_eV_per_atom": -0.819, "structure_is_from": "the Materials Project"}, {"formula": "Ca28Ga11", "space_group": "Imm2", "share_of_atoms": 0.361, "formation_energy_eV_per_atom": -0.362, "structure_is_from": "the Materials Project"}, {"formula": "Ca8Ga7", "space_group": "P2_13", "share_of_atoms": 0.139, "formation_energy_eV_per_atom": -0.519, "structure_is_by_analogy": true}], "energy_above_that_mixture_meV_per_atom": 81}, "notes_on_the_results": {"notes": ["No lower state came from starting with parallel or opposed spins."]}, "run_times": {"relaxation_and_ground_state": ["The learned potential PET-MAD, first guess at the structure, which DFT may not use (12 atoms): 13 s on 4 vCPUs (AMD EPYC).", "r²SCAN single point, 7 runs (12 atoms): from 11 s (120 k-points, light settings) to 36 s (120 k-points, spin-polarised, light settings) on 4 vCPUs (AMD EPYC), summing to 2.3 min.", "r²SCAN single point, 5 runs: from 11 s (12 atoms, 320 k-points) to 19 s (24 atoms, 72 k-points, spin-polarised, light settings) on 16 vCPUs (AMD EPYC), summing to 80 s.", "r²SCAN relaxation (12 atoms, 144 k-points, 5 steps): 12 s on 16 vCPUs (AMD EPYC).", "r²SCAN single point with band energies (12 atoms, 144 k-points, bands at 134 k-points): 16 s on 16 vCPUs (AMD EPYC).", "Together these used 39 vCPU-minutes."]}}